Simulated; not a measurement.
{"formula": "Mg3Ti9O20", "space_group": "P1", "property": "spontaneous polarisation and its reversal", "method": {"name": "r²SCAN+U (U = 1.4 eV on Ti), with a search for a non-polar structure from which the Berry phase could be followed, at 0 K", "program": "The DFT code, with our own scripts for that search", "known_error": "The search can miss a real ferroelectric, as in our tests it did NaNO₂, which reverses by turning its groups."}, "notes": ["The remaining notes are on the crystal's structure and ground state.", "r²SCAN+U can choose the wrong magnetic order, or give one to a crystal that really has none.", "A U can give moments to a compound with one d electron that really has none, as it does the metal SrVO₃, and VO₂, whose ions really pair.", "With a U, an order of the d orbitals can distort a crystal far more than it really does."], "caution": "The crystal's structure or ground state is in some doubt; see the notes after the results.", "structure": {"cell": {"a": 7.464, "b": 10.467, "c": 10.699, "alpha": 97.25, "beta": 105.42, "gamma": 109.82}, "sites": [["Mg", "1a", 0, 0, 0], ["Mg", "1a", 0.0007, 0.4993, 0.9992], ["Mg", "1a", 0.4435, 0.3324, 0.5002], ["Mg", "1a", 0.4464, 0.8339, 0.5004], ["Mg", "1a", 0.5001, 0.2495, 0.0013], ["Mg", "1a", 0.502, 0.7504, 0.0006], ["Ti", "1a", 0.0738, 0.2095, 0.8181], ["Ti", "1a", 0.0762, 0.7061, 0.8194], ["Ti", "1a", 0.1909, 0.0347, 0.3139], ["Ti", "1a", 0.1907, 0.5324, 0.314], ["Ti", "1a", 0.2556, 0.2972, 0.1835], ["Ti", "1a", 0.2569, 0.8005, 0.1849], ["Ti", "1a", 0.3756, 0.6269, 0.6867], ["Ti", "1a", 0.3783, 0.1263, 0.6864], ["Ti", "1a", 0.5697, 0.4558, 0.8144], ["Ti", "1a", 0.5749, 0.958, 0.8182], ["Ti", "1a", 0.6856, 0.7823, 0.3123], ["Ti", "1a", 0.6867, 0.285, 0.3163], ["Ti", "1a", 0.7551, 0.0503, 0.1828], ["Ti", "1a", 0.7576, 0.5464, 0.1807], ["Ti", "1a", 0.8704, 0.3765, 0.6842], ["Ti", "1a", 0.8737, 0.8768, 0.6881], ["Ti", "1a", 0.9443, 0.0793, 0.5003], ["Ti", "1a", 0.9494, 0.5853, 0.5002], ["O", "1a", 0.0068, 0.8526, 0.862], ["O", "1a", 0.008, 0.3519, 0.8653], ["O", "1a", 0.0335, 0.1341, 0.1865], ["O", "1a", 0.0362, 0.6366, 0.1852], ["O", "1a", 0.0966, 0.0381, 0.684], ["O", "1a", 0.1014, 0.5479, 0.6836], ["O", "1a", 0.1425, 0.9217, 0.1361], ["O", "1a", 0.1444, 0.4226, 0.1375], ["O", "1a", 0.2068, 0.6889, 0.9975], ["O", "1a", 0.2091, 0.1892, 0.0027], ["O", "1a", 0.2311, 0.1392, 0.4998], ["O", "1a", 0.2405, 0.6451, 0.5007], ["O", "1a", 0.2995, 0.409, 0.3633], ["O", "1a", 0.3056, 0.9108, 0.3617], ["O", "1a", 0.3488, 0.7932, 0.8132], ["O", "1a", 0.3496, 0.2922, 0.8162], ["O", "1a", 0.403, 0.1967, 0.3157], ["O", "1a", 0.4124, 0.6981, 0.314], ["O", "1a", 0.4364, 0.4777, 0.638], ["O", "1a", 0.4448, 0.9802, 0.6381], ["O", "1a", 0.5065, 0.6039, 0.8635], ["O", "1a", 0.507, 0.1038, 0.8638], ["O", "1a", 0.5343, 0.8821, 0.1861], ["O", "1a", 0.5365, 0.3869, 0.1892], ["O", "1a", 0.5868, 0.2887, 0.684], ["O", "1a", 0.5991, 0.7918, 0.6875], ["O", "1a", 0.6438, 0.1699, 0.1354], ["O", "1a", 0.6445, 0.6713, 0.1384], ["O", "1a", 0.7074, 0.9381, 0.999], ["O", "1a", 0.7088, 0.4402, 0.002], ["O", "1a", 0.7372, 0.4045, 0.5003], ["O", "1a", 0.7403, 0.892, 0.5004], ["O", "1a", 0.8048, 0.1548, 0.3649], ["O", "1a", 0.8063, 0.6622, 0.3662], ["O", "1a", 0.8465, 0.5417, 0.8122], ["O", "1a", 0.8496, 0.0398, 0.8135], ["O", "1a", 0.9116, 0.9459, 0.3164], ["O", "1a", 0.9189, 0.4567, 0.3168], ["O", "1a", 0.9384, 0.7285, 0.6341], ["O", "1a", 0.9427, 0.2235, 0.636]], "relaxed_in": "r²SCAN+U (U = 1.4 eV on Ti)", "starting_structure": "a calculated one from the Materials Project"}, "values": {"spontaneous_polarisation_μC_per_cm2": null, "switching_barrier_upper_bound_meV_per_atom": null, "polar_well_depth_upper_bound_meV_per_atom": null, "ideal_switching_field_upper_bound_MV_per_cm": null}, "ground_state": {"method": "r²SCAN+U", "program": "dft", "energy_above_hull_meV_per_atom": 0, "magnetic_order": "ferrimagnetic", "kind_of_order_is_decided_in_this_method": false}, "notes_on_the_results": {"notes": ["No polarisation is given. It would be the change from a non-polar structure that lies halfway between the crystal and a copy with its whole polarisation reversed. No such structure was found in the crystal's own cell that the atoms could reach by moving directly, without colliding. A non-polar structure that leads to no such copy may still lie nearby. Each atom is taken straight to a nearby place of its kind in the reversed copy, so routes on which a group turns far, and most on which layers slide, aren't tried. Nor are those in which spins turn over, or electrons hop between atoms.", "The remaining notes are on the crystal's structure and ground state.", "The crystal's relaxation began in space group Cm with 32 atoms in the primitive cell, and didn't keep that symmetry.", "Against the structure on which the magnetic orders were first compared, the lowest one's relaxation shifts atoms by up to 0.10 Å."]}}